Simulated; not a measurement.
{"formula": "C15H13NO4", "space_group": "P-1", "property": "refractive index and optical absorption", "method": {"name": "r²SCAN+rVV10 by independent particles, moved to HSE06's gap, without excitons, local fields, phonons or spin–orbit coupling", "program": "dft", "known_error": "In our tests on three crystals of molecules or rare-gas atoms the refractive index was 6 to 9% too high, partly because their relaxed cells are denser than the measured ones."}, "notes": ["Local fields, which are strong in a molecule or a molecular ion, would lower the index most along its bonds, and can halve the birefringence, though they hardly changed a carbonate's.", "The onsets rest on HSE06's gap, which is too narrow in such crystals, and leave out excitons, which lower a real edge and so take back much of that error, or reverse it. In our two tests, that gap lay 0.3 and 0.4 eV above the measured edge of absorption.", "Coordinates of k are in the reciprocal axes of the conventional cell.", "The remaining notes are on the crystal's structure and ground state.", "In a crystal of molecules, the gap in r²SCAN+rVV10 was typically 35 to 45% narrower than by G₀W₀ in our tests."], "caution": "The crystal's structure or ground state is in some doubt; see the notes after the results.", "values": {"refractive_index_at_long_wavelengths": 1.88, "electronic_permittivity": 3.54, "refractive_index_at_589_nm": 1.97, "refractive_index_at_589_nm_by_polarisation": {"at 32° from b": 1.68, "at 20° from c": 2.01, "at 25° from a": 2.19}, "birefringence_at_long_wavelengths": 0.404, "birefringence_at_589_nm": 0.518, "abbe_number": 12, "onset_of_direct_absorption_at_1_per_μm_eV": 3.52, "onset_above_band_gap_eV": 0.02, "onset_of_direct_absorption_at_10_per_μm_eV": 3.55, "direct_absorption_at_589_nm_per_μm": 0, "efficiency_of_an_ideal_solar_cell_0.5_μm_thick_by_direct_absorption_percent": 1.2}, "structure": {"cell": {"a": 6.394, "b": 9.963, "c": 10.247, "alpha": 110.79, "beta": 101.95, "gamma": 96.83}, "sites": [["C", "2i", 0.0339, 0.2335, 0.4841], ["C", "2i", -0.0022, 0.7421, 0.6523], ["C", "2i", 0.08, 0.21, 0.1163], ["C", "2i", 0.0706, 0.7082, 0.9153], ["C", "2i", 0.1185, 0.195, 0.249], ["C", "2i", 0.1229, 0.8683, 0.3619], ["C", "2i", 0.1492, 0.6605, 0.6844], ["C", "2i", 0.1396, 0.8407, 0.4927], ["C", "2i", 0.183, 0.6432, 0.8155], ["C", "2i", 0.2388, 0.2864, 0.5931], ["C", "2i", 0.255, 0.262, 0.7221], ["C", "2i", 0.4238, 0.3673, 0.5804], ["C", "2i", 0.3778, 0.5952, 0.1785], ["C", "2i", 0.4467, 0.321, 0.8358], ["C", "2i", 0.3876, 0.5736, 0.3072], ["H", "2i", 0.094, 0.1601, 0.8283], ["H", "2i", 0.1015, 0.6992, 1.0196], ["H", "2i", 0.2349, 0.1319, 0.2749], ["H", "2i", 0.2779, 0.0847, 0.0474], ["H", "2i", 0.2394, 0.6115, 0.6076], ["H", "2i", 0.3, 0.5793, 0.84], ["H", "2i", 0.2314, 0.5442, 0.0891], ["H", "2i", 0.2471, 0.5098, 0.3177], ["H", "2i", 0.4143, 0.3837, 0.4805], ["H", "2i", 0.4408, 0.9474, 0.5658], ["H", "2i", 0.4529, 0.3007, 0.9336], ["H", "2i", 0.365, -0.0519, 0.1761], ["H", "2i", 0.4379, 0.9506, 0.8247], ["O", "2i", 0.184, 0.1465, 0.0152], ["O", "2i", 0.2831, 0.9359, 0.3418], ["O", "2i", 0.3321, 0.8928, 0.5934], ["O", "2i", 0.4263, -0.0167, 0.1118], ["N", "2i", 0.0754, 0.1828, 0.737]], "relaxed_in": "r²SCAN+rVV10", "starting_structure": "a measured one from the Crystallography Open Database"}, "ground_state": {"method": "r²SCAN+rVV10", "program": "dft", "energy_above_hull_meV_per_atom": 165, "magnetic_order": "none"}, "notes_on_the_results": {"notes": ["Every transition is moved up by 0.70 eV, which makes the least direct gap 3.52 eV, as in HSE06. That is also its band gap, to within 0.02 eV.", "The transition across r²SCAN+rVV10's least direct gap, at a point near k = (−0.06, 0.01, 0.46), is weak: its Kane energy 2|p|²/m is 0.71 eV, as a mean over polarisations. The first transition at that point whose mean Kane energy is 1 eV or more lies 0.25 eV higher. But absorption is strong just above that gap, so the transition across the least direct gap doesn't describe the edge.", "Some polarisation reaches 1 per μm at 3.52 eV, and at 3.77 eV all of them do, a spread of 0.24 eV. The first polarisation lies at 32° from a and the last nearly perpendicular to the ab plane, 87° apart.", "Up to 11 eV, the mean ε₂, smoothed by 0.1 eV, has peaks of 4.3 at 3.7 eV, 3.9 at 5.1 eV, 4.9 at 5.7 eV and 1.2 at 7.8 eV.", "The remaining notes are on the crystal's structure and ground state.", "The crystal's relaxation moved far from the starting structure.", "Its volume ends 9% smaller and its cell's a ends 8% shorter than in the measured structure from which it began. The calculation leaves out thermal and zero-point expansion."]}, "run_times": {"this_property": ["HSE06 single point with band energies (66 atoms, 16 k-points, bands at 5 k-points): 30 s on 32 vCPUs (Intel Xeon).", "r²SCAN+rVV10 single point with independent-particle optics (66 atoms, 45 k-points, 251 bands, k·p interpolation between the k-points): 44 s on 16 vCPUs (AMD EPYC).", "r²SCAN+rVV10 single point with independent-particle optics (66 atoms, 45 k-points, 1 k-point for the optics, 90 empty bands): 52 s on 16 vCPUs (Intel Xeon).", "Together these used 42 vCPU-minutes."]}}